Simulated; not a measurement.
{"formula": "Ti2PdZn3", "space_group": "Fmmm", "property": "orbital make-up of the electronic states", "method": {"name": "r²SCAN, with Löwdin's projections of the states", "program": "our DFT code", "known_error": "In our tests on 61 crystals, our DFT code and VASP agreed within 0.05 eV on a centre and 1 point on a share nine times in ten, but another choice of orbitals often changes a share by 10 to 60% of itself, and typically moves a centre by 0.1 eV, or by 0.3 for an early metal's d and 0.7 for a metal's p."}, "notes": ["Our DFT code projects the states on free atoms' orbitals, made orthogonal by Löwdin's method, and our own script averages over energy, so counts and shares are approximate.", "A shell's centre is the mean energy of the middle 80% of its filled states, over all its element's atoms, and its marks are the means around their 10% and 90% points. Its count includes its share of the bonds, so a formally empty shell has one too.", "In our tests against measurement (in arXiv:1505.05245 and arXiv:2007.11150), r²SCAN put the d states of Zn and Cd 1.6 to 3.2 eV too high.", "Energies are from the Fermi level, and states are counted down to −12 eV, or −17 for Ti 3d and Zn 3d. A shell may have gaps between its marks, so its centre is a mean and needn't be a level. Weight in a distant band can pull a mark far out, and the centre too.", "Densities of states are of both spins, and are converged to about 5%, except beside narrow peaks and in dips. Those at the Fermi level are averaged over about 0.1 eV, so beside a steep edge they take in its tail.", "The rest of the states lies in shells that aren't named, such as most elements' outer s, or in no orbital, as between the atoms. Most metals' empty p shells aren't projected on, so their neighbours' counts and shares take in part of that weight."], "caution": "The crystal's structure or ground state is in some doubt; see the notes after the results.", "structure": {"cell": {"a": 5.448, "b": 8.699, "c": 15.03}, "sites": [["Ti", "8f", 0.25, 0.25, 0.25], ["Ti", "8g", 0.2405, 0, 0], ["Pd", "8i", 0, 0, 0.1673], ["Zn", "8i", 0, 0, 0.3365], ["Zn", "16m", 0, 0.2463, 0.418]], "relaxed_in": "r²SCAN", "starting_structure": "a calculated one from the Alexandria database"}, "values": {"filled_shells": {"Ti 3d": {"electrons_per_atom": 3.1, "centre_eV": -1.7, "lower_mark_eV": -4.9, "upper_mark_eV": -0.4}, "Pd 4d": {"electrons_per_atom": 9.4, "centre_eV": -3.71, "lower_mark_eV": -5.2, "upper_mark_eV": -2.4}, "Zn 3d": {"electrons_per_atom": 9.9, "centre_eV": -7.55, "lower_mark_eV": -8.0, "upper_mark_eV": -7.0}}, "states_at_the_fermi_level_per_eV_per_atom": 0.69, "mean_states_per_eV_per_atom_in_ranges_from_the_fermi_level": {"−1.5 to 0 eV": 0.65, "−0.3 to 0 eV": 0.5, "0 to 0.3 eV": 0.74, "0 to 1.5 eV": 0.9}, "shares_at_the_fermi_level_percent": {"Ti 3d": 64, "Pd 4d": 5, "Zn 3d": 1, "the rest": 29}, "states_at_the_fermi_level_per_eV_per_atom_of_its_element": {"Ti 3d": 1.33, "Pd 4d": 0.23, "Zn 3d": 0.017}}, "ground_state": {"method": "r²SCAN", "program": "our DFT code", "energy_above_hull_meV_per_atom": 54, "magnetic_order": "antiferromagnetic"}, "notes_on_the_results": {"notes": ["Within 1.5 eV of the Fermi level the density of states, per eV and atom and averaged over about 0.1 eV, is highest (1.08) at +1.40 eV. Within 1.5 eV of the Fermi level it is lowest (0.41) at −0.45 eV.", "The remaining notes are on the crystal's structure and ground state.", "Only some starts reach its moments, and DFT often gives such a metal moments that the real one lacks, so this one's may not be real.", "In its magnetic order, a distortion shifts atoms by up to 0.03 Å, which is averaged out in the structure that is given."]}, "run_times": {"this_property": ["Our DFT code, r²SCAN single point with density of states (24 atoms, 140 k-points, 936-point k-mesh for the density of states, spin-polarised): 4.6 min on 16 vCPUs (AMD EPYC)."]}}